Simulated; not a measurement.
{"formula": "Y3SnSe6", "space_group": "Cmc2_1", "property": "orbital make-up of the electronic states", "method": {"name": "r²SCAN+rVV10, with Löwdin's projections of the states", "program": "our DFT code", "known_error": "In our tests on 61 crystals, our DFT code and VASP agreed within 0.05 eV on a centre and 1 point on a share nine times in ten, but another choice of orbitals often changes a share by 10 to 60% of itself, and typically moves a centre by 0.1 eV, or by 0.3 for an early metal's d and 0.7 for a metal's p."}, "notes": ["Our DFT code projects the states on free atoms' orbitals, made orthogonal by Löwdin's method, and our own script averages over energy, so counts and shares are approximate.", "A shell's centre is the mean energy of the middle 80% of its filled states, over all its element's atoms, and its marks are the means around their 10% and 90% points. Its count includes its share of the bonds, so a formally empty shell has one too.", "Energies are from the Fermi level, and states are counted down to −17 eV. A shell may have gaps between its marks, so its centre is a mean and needn't be a level. Weight in a distant band can pull a mark far out, and the centre too.", "Densities of states are of both spins, and are converged to about 5%, except beside narrow peaks and in dips. Those at the Fermi level are averaged over about 0.1 eV, so beside a steep edge they take in its tail.", "The rest of the states lies in shells that aren't named, such as most elements' outer s, or in no orbital, as between the atoms. Most metals' empty p shells aren't projected on, so their neighbours' counts and shares take in part of that weight.", "The d shell of Y is wide enough to take in part of the neighbours' states, so its weight in the filled states and at the Fermi level can be too high.", "These states are calculated without spin–orbit coupling, which would split Se 4p and Sn 5p."], "caution": "The crystal's structure or ground state is in some doubt; see the notes after the results.", "structure": {"cell": {"a": 11.07, "b": 13.79, "c": 6.94}, "sites": [["Y", "4a", 0, 0.094, 0], ["Y", "8b", 0.1859, 0.3981, 0.1097], ["Sn", "4a", 0, 0.3271, 0.6192], ["Se", "4a", 0, 0.2675, 0.2523], ["Se", "4a", 0, 0.492, 0.8749], ["Se", "8b", 0.1657, 0.0348, 0.2998], ["Se", "8b", 0.1673, 0.2351, 0.8213]], "relaxed_in": "r²SCAN+rVV10", "starting_structure": "a calculated one from the Alexandria database"}, "values": {"filled_shells": {"Y 4d": {"electrons_per_atom": 1.8, "centre_eV": null, "lower_mark_eV": null, "upper_mark_eV": -1.5}, "Sn 5s": {"electrons_per_atom": 1.6, "centre_eV": -6.98, "lower_mark_eV": -11.9, "upper_mark_eV": -1.1}, "Sn 5p": {"electrons_per_atom": 1.9, "centre_eV": null, "lower_mark_eV": null, "upper_mark_eV": -1.8}, "Se 4p": {"electrons_per_atom": 4.6, "centre_eV": -2.84, "lower_mark_eV": -4.7, "upper_mark_eV": -1.3}}, "states_at_the_fermi_level_per_eV_per_atom": 0.16, "mean_states_per_eV_per_atom_in_ranges_from_the_fermi_level": {"−1.5 to 0 eV": 0.35, "−0.3 to 0 eV": 0.13, "0 to 0.3 eV": 0.13, "0 to 1.5 eV": 0.11}, "shares_at_the_fermi_level_percent": {"Se 4p": 52, "Sn 5s": 24, "Y 4d": 15, "Sn 5p": 5, "the rest": 4}, "states_at_the_fermi_level_per_eV_per_atom_of_its_element": {"Y 4d": 0.08, "Sn 5s": 0.38, "Sn 5p": 0.072, "Se 4p": 0.13}}, "ground_state": {"method": "r²SCAN+rVV10", "program": "our DFT code", "energy_above_hull_meV_per_atom": 70, "magnetic_order": "none"}, "notes_on_the_results": {"notes": ["Part of Y 4d lies far down, among the s bands, which pull its lower mark down to −11.8 eV, and can pull its centre too, which comes out at −3.75 eV, so neither is given as a value.", "Part of Sn 5p lies far down, among the s bands, which pull its lower mark down to −13.2 eV, and can pull its centre too, which comes out at −5.10 eV, so neither is given as a value.", "Within 1.5 eV of the Fermi level the density of states, per eV and atom and averaged over about 0.1 eV, is highest (0.90) at −1.45 eV. Unaveraged, it is under 0.002, as in a gap or a very light band, from about +0.68 to +1.08 eV.", "The remaining notes are on the crystal's structure and ground state.", "The crystal's relaxation moved far from the starting structure.", "The ground state's bands, in r²SCAN+rVV10, touch or overlap only slightly, and that functional can close a real gap."]}, "run_times": {"this_property": ["Our DFT code, r²SCAN+rVV10 single point with density of states (20 atoms, 80 k-points, 640-point k-mesh for the density of states): 2.0 min on 16 vCPUs (AMD EPYC)."]}}